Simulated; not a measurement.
{"series": "Guests put into the same voids of amorphous Ti₃₅Al₁₅N₅₀, in which only the guest changes", "guest": "Ta", "host": "amorphous Ti₃₅Al₁₅N₅₀", "what": "One extra Ta atom, put in turn into each cell's roomiest void and the roomiest that lies 4.5 Å or more from that, and the lowest way that was found out of the place in which it comes to rest. That can be the site of a host atom, which it has pushed away. These are single hops, often uphill or with neighbours moving too, and not a path across the film.", "method": "Plane-wave PAW DFT in our DFT code, in neutral cells at the host's own lattice, with a Gaussian smearing of 0.1 eV and no vibrational terms. r²SCAN relaxed the atoms to about 0.025 eV/Å, and ran climbing-image elastic bands to 0.06, at the one k-point (¼, ¼, ¼) and without the program's default test that a top has only one unstable direction. Its energies are single points with a search for lower electronic states, on a shifted 2×2×2 mesh, with a smooth cutoff centred on 510 eV, and are extrapolated to no smearing. PBEsol and RPBE have the same structures, scaled to the host's volume in that functional, with no relaxation or search of their own, so a very low barrier can come out negative. They start from r²SCAN's state, or for a foreign guest from V to Ni afresh, with a moment on it.", "search": "The learned potential PET-MAD-S 1.6 let the guest fall, up to six times, to any lower state that it found within 2 Å or behind a barrier under 0.3 eV. It then pulled it in up to 16 directions until it rested in a well 2 Å or more away, and relaxed up to six of those paths. r²SCAN ran up to four of the lowest. From r²SCAN's start, another learned potential then made bands to up to 32 points around the guest, and r²SCAN ran up to three of the lowest. Where r²SCAN met a lower start, both searches proposed again from there, for up to six rounds in all. r²SCAN's lowest band from the last start that moves the guest 1.8 Å or more is given, with any that ends in a well preferred. In 3 of the voids a like guest's result pointed to a much lower path or site, so its path, or its whole structure with this guest in its place, was tried too, with more rounds from any lower start. ", "definitions": "The solution energy is the cell's with the guest, less the host's and that of an atom of the guest's element. Where the host relaxed to a lower state once the guest was taken out, that state is the reference (host_settled_by_eV). The barrier is the path's top over its start, and the top over the element is the sum of those two. Any settling of the glass along the path counts in its top and end. Where the guest's resting place includes the chief moves of a still lower state, which the same cell reached once a guest was taken out in another run, that one is the reference (host_settled_in_another_run_by_eV). An element's reference is its crystal, relaxed in each functional: body-centred cubic Ta. A rate is (kT/h) exp(−barrier/kT), with that prefactor assumed, for a guest that is already at the start. It ignores the hop back, and so is no rate of diffusion. Neighbours lie within 0.45 Å of the sum of the two covalent radii. Charges and volumes are Bader's, and are null where the program warned of unstable basins at or beside the guest, and for Be, whose charges proved erratic. Moments are Hirshfeld's, and in a host that is otherwise no magnet a small one on the cell alone may be an artefact. atoms_near lists those within 3.6 Å of the guest, by their x, y and z from it in Å. band is at the one k-point, and gives each image's distance of the guest from its start in Å, and its energy in eV. Of the other bands, an unfinished one was usually stopped as too high, so its top is no saddle, and one to no well ends under 0.05 eV below its top. band's_warnings are the program's own codes. estimated_change_at_a_relaxed_volume_eV comes from the pressures and the bulk modulus, and isn't included in any value.", "lab_check": "This missed its check. It rests on three loose measurements of Cu's activation energy, with a mark of 25% on average. The last probably includes the energy of solution, and our mean top over the element is 58% under it. We found no value that we could use for amorphous Ta–N, Ta–Si–N, Ti–Si–N, W–N or a carbide. In 32 scored cases in metallic glasses the same barrier was on average 53% off, and too low in all. So these single hops' barriers and rates shouldn't be taken for those of long-range diffusion. No solution energy was checked.", "known_errors": "Sites differ, so in nitrides and carbides a case's mean solution energy has a standard error of about 0.24 eV (34% of its typical size), and its mean barrier one of 0.23 eV (18%). In other hosts those are 0.16 eV (26%) and 0.18 eV (16%). A missed path leaves a barrier too high, and a missed site leaves a solution energy too high and usually its barrier too low. A settling of the glass that no run exposed counts as binding, and leaves a solution energy too low. The later rounds of the search lowered the first round's top by over 0.1 eV in 161 of 791 voids. In 5% of hops the motion across the top is chiefly the host's, so the barrier of the guest's own step may differ. In 15 cases, a search twice as hard from another seed moved 90 solution energies by a mean of 0.24 eV (31% of their mean size): 22 down and 14 up by over 0.1 eV, and at worst by 2.0. It moved 88 barriers by a mean of 0.29 eV (22% of their mean size): 22 down and 24 up by over 0.1 eV, and at worst by 2.5. It moved those 15 cases' mean barriers by a mean of 0.16 eV (12% of their mean size). Going from the one k-point to the mesh moved 1309 barriers of voids and vacancies by a mean of 0.05 eV (5% of their mean size), and a 3×3×3 mesh then moved 16 voids' barriers by a mean of 0.02 eV (1% of their mean size). VASP's r²SCAN, on the same structures, differed from 23 barriers by a mean of 0.005 eV (0.5% of their mean size). The test of a top's order left 13 voids' barriers unchanged, 12 of them in metallic glasses. Three more, in trial cells of nitrides, gave no comparison, as the repeat found a lower start. No larger cell was tried.", "the_host": {"cells": "3 periodic cells with no surface, chosen from four or five for a low energy and no strong Bragg peak, though so small a cell can be partly ordered or demixed. Learned potentials quenched them from the melt (NEP89, under 1 GPa, at about 400 K/ps; PET-MAD-S 1.6 at about 200 K/ps), with springs to keep hot anions from pairing. The learned PET-MAD-S 1.6 annealed each briefly and kept whichever of 430 or more local disturbances, swaps of unlike atoms among them, lowered it, and r²SCAN relaxed it to about zero stress. Such a glass can still settle further, and a deposited film can be more porous, less pure or crystalline.", "atoms_in_a_cell": {"Al": 18, "N": 60, "Ti": 42}, "in_r²SCAN_without_spin": {"density_g_cm3": 4.16, "one_cell's_rough_bulk_modulus_GPa": 170, "states_at_the_Fermi_level_per_eV_and_atom": 0.29, "mean_Bader_charges_e": {"Al": 2.34, "N": -1.94, "Ti": 1.77}}}, "over_the_voids": {"solution_energy_eV": {"count": 6, "mean": {"r²SCAN": 0.31, "PBEsol": -0.3, "RPBE": 0.36}, "r²SCAN's_range": [-1.27, 1.86], "r²SCAN's_standard_error": 0.44, "methods'_agreement_beyond_0.05_eV": {"on_each_member's_sign": {"agree": 3, "disagree": 2, "too_close_to_tell": 1}, "on_each_pair's_order": {"agree": 13, "disagree": 1, "too_close_to_tell": 1}}}, "barrier_eV": {"count": 5, "mean": {"r²SCAN": 2.1, "PBEsol": 1.82, "RPBE": 1.83}, "r²SCAN's_range": [0.71, 3.19], "r²SCAN's_standard_error": 0.4, "methods'_agreement_beyond_0.05_eV": {"on_each_member's_sign": {"agree": 5, "disagree": 0}, "on_each_pair's_order": {"agree": 9, "disagree": 1}}}, "top_over_the_element_eV": {"count": 5, "mean": {"r²SCAN": 2.42, "PBEsol": 1.56, "RPBE": 2.19}, "r²SCAN's_range": [1.92, 3.35], "r²SCAN's_standard_error": 0.26, "methods'_agreement_beyond_0.05_eV": {"on_each_member's_sign": {"agree": 5, "disagree": 0}, "on_each_pair's_order": {"agree": 9, "disagree": 1}}}}, "voids": [{"cell": 1, "took_the_site_of_a_host_atom": "Ti", "no_barrier": "Its band didn't settle on a saddle.", "solution_energy_eV": {"r²SCAN": 0.25, "PBEsol": -0.53, "RPBE": 0.38}, "host_settled_in_another_run_by_eV": {"r²SCAN": 0.36}, "in_r²SCAN": {"start's_distance_from_the_void_Å": 2.2, "at_the_start": {"neighbours": {"Al": {"count": 2, "shortest_Å": 2.69, "mean_Å": 2.99}, "N": {"count": 5, "shortest_Å": 1.98, "mean_Å": 2.12}, "Ti": {"count": 4, "shortest_Å": 2.76, "mean_Å": 3.34}}, "charge_e": 2.26, "volume_Å³": 13.1, "moment_μB": 0.0, "atoms_near": "N 0.98 -1.70 0.28; N 1.63 1.02 -0.77; N -0.70 0.26 2.00; N -1.76 1.05 -0.69; N -0.23 -0.84 -2.08; Al 1.73 -0.85 -1.88; Ti -2.63 -0.22 0.80; Ti -2.23 -0.75 -2.13; Al -1.49 2.92 -0.22; Al 0.57 -3.23 -0.80; Al 0.73 -2.76 1.92"}, "host_atoms_displaced_over_1_Å_at_the_start": {"Al": 2, "N": 2, "Ti": 3}, "rise_in_the_cell's_pressure_on_insertion_GPa": 0.47, "estimated_change_at_a_relaxed_volume_eV": {"solution_energy": 0.03}}}, {"cell": 1, "solution_energy_eV": {"r²SCAN": -0.13, "PBEsol": -0.54, "RPBE": -0.04}, "barrier_eV": {"r²SCAN": 2.35, "PBEsol": 1.86, "RPBE": 2.08}, "top_over_the_element_eV": {"r²SCAN": 2.22, "PBEsol": 1.32, "RPBE": 2.04}, "end_over_start_eV": {"r²SCAN": 1.09, "PBEsol": 0.89, "RPBE": 0.88}, "log10_of_the_hop's_rate_per_s": {"100 °C": {"r²SCAN": -18.9, "PBEsol": -12.2, "RPBE": -15.2, "spread": 6.7}, "400 °C": {"r²SCAN": -4.5, "PBEsol": -0.7, "RPBE": -2.4, "spread": 3.8}}, "host_settled_by_eV": {"r²SCAN": 0.12}, "in_r²SCAN": {"start's_distance_from_the_void_Å": 1.1, "at_the_start": {"neighbours": {"Al": {"count": 3, "shortest_Å": 2.59, "mean_Å": 3.02}, "N": {"count": 5, "shortest_Å": 2.03, "mean_Å": 2.2}, "Ti": {"count": 7, "shortest_Å": 2.63, "mean_Å": 3.18}}, "charge_e": 1.45, "volume_Å³": 15.5, "moment_μB": 0.0, "cell's_moment_μB": 0.2, "atoms_near": "N 0.84 1.40 1.20; N 2.02 -0.79 0.11; N -0.93 1.53 -1.26; N -1.98 -0.77 -0.58; N -0.12 -1.43 1.90; Al -1.90 -0.91 1.51; Ti 2.25 0.84 -1.08; Ti 0.34 0.31 2.96; Ti 1.45 -2.56 -0.81; Ti -1.08 -2.09 -1.96; Al -2.73 0.84 -1.32; Ti 1.92 -1.86 1.86; Al -0.09 1.54 -2.96; N -1.90 0.36 2.77; Al -0.99 3.29 -0.63; Al 0.30 3.00 1.93"}, "host_atoms_displaced_over_1_Å_at_the_start": {}, "rise_in_the_cell's_pressure_on_insertion_GPa": 1.67, "estimated_change_at_a_relaxed_volume_eV": {"solution_energy": -0.07, "barrier": 0.03}, "at_the_top": {"neighbours": {"Al": {"count": 5, "shortest_Å": 2.62, "mean_Å": 2.78}, "N": {"count": 6, "shortest_Å": 1.93, "mean_Å": 2.2}, "Ti": {"count": 3, "shortest_Å": 3.04, "mean_Å": 3.24}}, "charge_e": 2.29, "volume_Å³": 11.1, "moment_μB": 0.0, "cell's_moment_μB": 1.2, "atoms_near": "N 1.82 0.12 0.65; N -0.02 0.64 -1.89; N -0.33 1.92 0.86; N -0.77 -1.87 -0.95; N -0.74 -0.79 2.00; N -2.58 0.06 -0.44; Al -0.62 -2.34 1.02; Al -1.71 -0.36 -2.00; Al 1.49 1.77 1.54; Al 0.00 2.57 -1.13; Ti 1.42 -0.98 2.51; Al -0.95 1.08 2.70; Ti -2.49 1.99 0.04; N 1.02 -2.86 1.59; Ti 3.15 -0.48 -1.44; N 0.95 1.08 3.21; Al -3.31 -0.48 1.17"}, "moving_most_across_the_top": "Ti, 5.8 Å from the guest", "at_the_end": {"neighbours": {"Al": {"count": 6, "shortest_Å": 2.77, "mean_Å": 2.91}, "N": {"count": 5, "shortest_Å": 1.92, "mean_Å": 2.04}, "Ti": {"count": 3, "shortest_Å": 3.02, "mean_Å": 3.06}}, "charge_e": null, "moment_μB": 0.0, "cell's_moment_μB": 0.6}, "jump_Å": 2.25, "neighbours_left_behind": 9, "other_atoms_that_moved_over_1_Å": ["Ti 1.5", "Ti 1.1", "Al 1.0", "Ti 1.0"], "band": [[0.0, 0.0], [0.7, 1.25], [1.4, 2.17], [1.7, 2.35], [1.8, 2.16], [1.8, 1.68], [1.9, 1.37], [2.0, 1.28], [2.0, 1.68], [2.2, 1.63], [2.2, 1.17]], "other_bands'_tops_eV": ["2.65", "2.65", "2.65", "3.52 (unfinished)", "3.53 (unfinished)", "2.95 (unfinished)"], "moved_with_spin": false, "rise_in_the_cell's_pressure_from_start_to_top_GPa": -0.45}}, {"cell": 2, "solution_energy_eV": {"r²SCAN": 1.08, "PBEsol": 0.36, "RPBE": 1.02}, "barrier_eV": {"r²SCAN": 2.27, "PBEsol": 2.16, "RPBE": 2.11}, "top_over_the_element_eV": {"r²SCAN": 3.35, "PBEsol": 2.52, "RPBE": 3.13}, "end_over_start_eV": {"r²SCAN": 1.81, "PBEsol": 1.62, "RPBE": 1.5}, "log10_of_the_hop's_rate_per_s": {"100 °C": {"r²SCAN": -17.7, "PBEsol": -16.3, "RPBE": -15.6, "spread": 2.1}, "400 °C": {"r²SCAN": -3.8, "PBEsol": -3.0, "RPBE": -2.6, "spread": 1.2}}, "in_r²SCAN": {"start's_distance_from_the_void_Å": 1.5, "at_the_start": {"neighbours": {"Al": {"count": 1, "shortest_Å": 2.91, "mean_Å": 2.91}, "N": {"count": 5, "shortest_Å": 1.98, "mean_Å": 2.07}, "Ti": {"count": 6, "shortest_Å": 2.69, "mean_Å": 3.14}}, "charge_e": 2.24, "volume_Å³": 12.0, "moment_μB": 0.0, "cell's_moment_μB": 0.9, "atoms_near": "N -1.26 -0.48 1.45; N 1.98 0.30 0.47; N 0.90 -1.37 -1.25; N -0.28 2.06 -0.26; N -1.54 -0.03 -1.50; Ti -2.29 1.41 -0.03; Ti 1.47 2.34 0.83; Ti -0.62 -1.48 -2.42; Al 2.39 -1.65 -0.11; Ti -2.75 -1.45 -0.45; Al -1.63 1.54 -2.57; N 0.86 -2.51 2.21; Al -0.77 -1.90 2.81; Ti 3.18 0.93 -1.08; Al 0.54 3.16 -1.58"}, "host_atoms_displaced_over_1_Å_at_the_start": {"Al": 1, "Ti": 1}, "rise_in_the_cell's_pressure_on_insertion_GPa": 1.3, "estimated_change_at_a_relaxed_volume_eV": {"solution_energy": -0.04, "barrier": 0.01}, "at_the_top": {"neighbours": {"Al": {"count": 4, "shortest_Å": 2.68, "mean_Å": 2.99}, "N": {"count": 6, "shortest_Å": 2.01, "mean_Å": 2.3}, "Ti": {"count": 3, "shortest_Å": 2.69, "mean_Å": 2.96}}, "charge_e": 2.11, "volume_Å³": 12.3, "moment_μB": 0.0, "cell's_moment_μB": 2.3, "atoms_near": "N 1.17 0.32 -1.60; N -1.32 1.06 1.18; N -1.13 -1.29 -1.18; N 0.70 -0.85 1.81; Al 2.66 0.06 -0.37; Ti -2.62 0.13 -0.59; N 2.06 1.77 0.32; Ti -0.47 0.16 -2.70; N -1.55 1.46 -1.79; Al -0.85 -0.31 2.79; N 2.07 -2.24 -0.19; Al 0.88 -2.67 1.22; Al 2.31 0.03 2.34; Ti -2.00 2.82 -0.15"}, "moving_most_across_the_top": "the guest", "at_the_end": {"neighbours": {"Al": {"count": 3, "shortest_Å": 2.61, "mean_Å": 2.84}, "N": {"count": 6, "shortest_Å": 1.99, "mean_Å": 2.2}, "Ti": {"count": 4, "shortest_Å": 2.82, "mean_Å": 3.07}}, "charge_e": 2.22, "volume_Å³": 11.6, "moment_μB": 0.0, "cell's_moment_μB": 1.6}, "jump_Å": 2.52, "neighbours_left_behind": 7, "other_atoms_that_moved_over_1_Å": [], "band": [[0.0, 0.0], [0.2, 0.51], [0.9, 1.96], [1.5, 2.3], [1.9, 2.16], [2.3, 1.86], [2.5, 1.8]], "other_bands'_tops_eV": ["2.42", "2.56", "2.56 (unfinished)", "2.56 (unfinished)"], "moved_with_spin": false, "rise_in_the_cell's_pressure_from_start_to_top_GPa": -0.17}}, {"cell": 2, "solution_energy_eV": {"r²SCAN": 1.86, "PBEsol": 1.48, "RPBE": 1.73}, "barrier_eV": {"r²SCAN": 0.71, "PBEsol": 0.79, "RPBE": 0.7}, "top_over_the_element_eV": {"r²SCAN": 2.57, "PBEsol": 2.27, "RPBE": 2.43}, "end_over_start_eV": {"r²SCAN": 0.1, "PBEsol": -0.01, "RPBE": 0.23}, "log10_of_the_hop's_rate_per_s": {"100 °C": {"r²SCAN": 3.3, "PBEsol": 2.2, "RPBE": 3.4, "spread": 1.2}, "400 °C": {"r²SCAN": 7.8, "PBEsol": 7.2, "RPBE": 7.9, "spread": 0.7}}, "in_r²SCAN": {"start's_distance_from_the_void_Å": 3.7, "at_the_start": {"neighbours": {"Al": {"count": 2, "shortest_Å": 2.66, "mean_Å": 2.88}, "N": {"count": 5, "shortest_Å": 1.94, "mean_Å": 2.16}, "Ti": {"count": 7, "shortest_Å": 2.67, "mean_Å": 3.06}}, "charge_e": 1.81, "volume_Å³": 12.8, "moment_μB": 0.0, "cell's_moment_μB": 1.3, "atoms_near": "N 1.30 -0.79 1.20; N 0.16 -1.69 -1.18; N 0.81 1.28 -1.41; N -1.90 -0.75 0.47; N -0.44 1.37 2.22; Al -1.29 -0.27 2.31; Ti 1.61 -0.60 -2.05; Ti -2.58 1.03 -0.40; Ti 1.28 -2.74 0.24; Ti -0.39 2.89 -0.87; Ti -0.67 0.86 -2.85; Al 2.86 0.25 1.18; Ti -1.47 -2.73 -0.32; N -0.50 -1.75 3.08"}, "host_atoms_displaced_over_1_Å_at_the_start": {"Al": 1, "N": 2}, "rise_in_the_cell's_pressure_on_insertion_GPa": 2.14, "estimated_change_at_a_relaxed_volume_eV": {"solution_energy": -0.11, "barrier": -0.04}, "at_the_top": {"neighbours": {"Al": {"count": 2, "shortest_Å": 3.02, "mean_Å": 3.02}, "N": {"count": 4, "shortest_Å": 1.93, "mean_Å": 2.11}, "Ti": {"count": 8, "shortest_Å": 2.62, "mean_Å": 3.23}}, "charge_e": null, "moment_μB": 0.1, "cell's_moment_μB": 1.4, "atoms_near": "N -1.05 -1.61 -0.07; N 0.25 -0.27 2.00; N 0.08 1.90 -0.76; N -0.54 -0.25 -2.37; Ti 1.26 0.68 -2.20; Ti -1.67 1.33 -1.83; N 1.90 -1.26 -1.73; Ti 0.09 -2.55 1.34; N 2.77 0.63 0.62; Al 1.84 0.76 2.27; Al -1.52 0.07 2.61; Ti -1.90 -1.70 -1.86; N -3.03 -0.48 1.44; Ti 3.25 -1.26 -0.05; Ti -1.31 3.32 0.17"}, "moving_most_across_the_top": "the guest", "at_the_end": {"neighbours": {"Al": {"count": 2, "shortest_Å": 3.03, "mean_Å": 3.07}, "N": {"count": 6, "shortest_Å": 1.97, "mean_Å": 2.2}, "Ti": {"count": 7, "shortest_Å": 2.88, "mean_Å": 3.16}}, "charge_e": 2.13, "volume_Å³": 12.2, "moment_μB": 0.0, "cell's_moment_μB": 1.6}, "jump_Å": 2.3, "neighbours_left_behind": 6, "other_atoms_that_moved_over_1_Å": ["Ti 2.5", "Al 1.3", "Al 1.0"], "band": [[0.0, 0.0], [0.3, 0.1], [0.5, 0.23], [0.7, 0.41], [1.0, 0.49], [1.5, 0.7], [2.0, 0.16], [2.1, 0.04], [2.2, 0.17], [2.3, 0.2], [2.3, 0.15]], "band's_warnings": ["neb_end_point"], "other_bands'_tops_eV": ["0.70", "1.14 (unfinished)", "4.15 (unfinished)"], "moved_with_spin": false, "rise_in_the_cell's_pressure_from_start_to_top_GPa": 0.35}}, {"cell": 3, "solution_energy_eV": {"r²SCAN": 0.06, "PBEsol": -0.7, "RPBE": 0.01}, "barrier_eV": {"r²SCAN": 1.96, "PBEsol": 1.49, "RPBE": 1.64}, "top_over_the_element_eV": {"r²SCAN": 2.02, "PBEsol": 0.79, "RPBE": 1.64}, "end_over_start_eV": {"r²SCAN": -0.4, "PBEsol": -0.46, "RPBE": -0.29}, "log10_of_the_hop's_rate_per_s": {"100 °C": {"r²SCAN": -13.5, "PBEsol": -7.3, "RPBE": -9.2, "spread": 6.2}, "400 °C": {"r²SCAN": -1.5, "PBEsol": 2.0, "RPBE": 0.9, "spread": 3.5}}, "in_r²SCAN": {"start's_distance_from_the_void_Å": 2.0, "at_the_start": {"neighbours": {"N": {"count": 4, "shortest_Å": 1.99, "mean_Å": 2.17}, "Ti": {"count": 9, "shortest_Å": 2.68, "mean_Å": 3.16}}, "charge_e": 1.46, "volume_Å³": 16.3, "moment_μB": 0.0, "cell's_moment_μB": 0.8, "atoms_near": "N 0.33 1.94 -0.29; N -1.74 -0.95 -0.47; N 1.63 -0.46 1.41; N 1.28 -0.91 -1.89; Ti 0.26 0.32 2.64; Ti 2.60 -1.12 -0.16; Ti -2.84 0.75 0.06; Ti 2.30 1.53 1.07; N 0.82 -2.88 0.33; Ti -0.54 2.67 1.58; Ti 0.26 -2.89 -1.51; Ti 0.83 -2.37 2.20; N -2.56 1.25 -1.83; Al 0.81 2.78 -1.87; Al -2.91 -1.80 0.71; N 3.34 0.79 -0.66; Al 2.59 0.40 -2.33; Ti -2.50 -0.81 -2.44"}, "host_atoms_displaced_over_1_Å_at_the_start": {"N": 2, "Ti": 1}, "rise_in_the_cell's_pressure_on_insertion_GPa": 0.82, "estimated_change_at_a_relaxed_volume_eV": {"solution_energy": -0.02, "barrier": 0.0}, "at_the_top": {"neighbours": {"Al": {"count": 2, "shortest_Å": 2.73, "mean_Å": 2.83}, "N": {"count": 4, "shortest_Å": 2.01, "mean_Å": 2.18}, "Ti": {"count": 5, "shortest_Å": 2.57, "mean_Å": 2.93}}, "charge_e": 1.27, "volume_Å³": 17.0, "moment_μB": 0.0, "cell's_moment_μB": 1.9, "atoms_near": "N -0.85 -1.77 0.43; N 1.60 1.08 0.73; N -1.77 0.17 -1.08; Ti -2.45 -0.29 0.72; N -1.40 1.44 1.62; Al 1.79 1.78 -1.06; Ti -1.47 -1.94 -1.55; Al 1.07 -1.55 -2.23; Ti -0.92 0.65 -2.75; Ti 0.60 1.67 2.51; Ti -0.84 3.02 0.25; N 0.26 2.92 -1.45; N 2.54 -2.08 -1.17"}, "moving_most_across_the_top": "the guest", "at_the_end": {"neighbours": {"Al": {"count": 3, "shortest_Å": 2.73, "mean_Å": 2.93}, "N": {"count": 5, "shortest_Å": 2.05, "mean_Å": 2.17}, "Ti": {"count": 6, "shortest_Å": 2.7, "mean_Å": 3.02}}, "charge_e": 1.62, "volume_Å³": 14.2, "moment_μB": 0.0, "cell's_moment_μB": 0.3}, "jump_Å": 3.61, "neighbours_left_behind": 9, "other_atoms_that_moved_over_1_Å": ["Ti 2.6", "Ti 1.7", "N 1.1"], "band": [[0.0, 0.0], [0.1, 0.34], [1.1, 1.23], [1.7, 1.93], [2.0, 1.39], [2.1, 0.1], [2.1, -0.05], [3.1, 0.81], [3.4, 0.35], [3.4, 0.29], [3.6, -0.48]], "other_bands'_tops_eV": ["2.87", "3.11", "3.22 (unfinished)", "3.46 (unfinished)", "3.51 (unfinished)", "5.20 (unfinished)"], "moved_with_spin": false, "rise_in_the_cell's_pressure_from_start_to_top_GPa": 0.09}}, {"cell": 3, "solution_energy_eV": {"r²SCAN": -1.27, "PBEsol": -1.9, "RPBE": -0.92}, "barrier_eV": {"r²SCAN": 3.19, "PBEsol": 2.79, "RPBE": 2.64}, "top_over_the_element_eV": {"r²SCAN": 1.92, "PBEsol": 0.88, "RPBE": 1.72}, "end_over_start_eV": {"r²SCAN": 2.86, "PBEsol": 2.62, "RPBE": 2.36}, "log10_of_the_hop's_rate_per_s": {"100 °C": {"r²SCAN": -30.2, "PBEsol": -24.7, "RPBE": -22.8, "spread": 7.4}, "400 °C": {"r²SCAN": -10.7, "PBEsol": -7.7, "RPBE": -6.6, "spread": 4.1}}, "in_r²SCAN": {"start's_distance_from_the_void_Å": 2.4, "at_the_start": {"neighbours": {"Al": {"count": 1, "shortest_Å": 3.02, "mean_Å": 3.02}, "N": {"count": 6, "shortest_Å": 1.93, "mean_Å": 2.12}, "Ti": {"count": 7, "shortest_Å": 2.65, "mean_Å": 3.08}}, "charge_e": 2.32, "volume_Å³": 10.5, "moment_μB": 0.0, "cell's_moment_μB": 0.2, "atoms_near": "N -1.03 0.36 1.59; N -1.31 1.01 -1.28; N -1.07 -1.72 -0.52; N 1.68 -1.19 0.37; N 1.09 1.67 0.78; N 1.60 0.74 -1.61; Ti 0.13 2.46 -0.97; Ti 0.29 -2.64 0.56; Ti 2.87 0.41 0.14; Ti -2.46 -0.66 -1.46; Al -0.03 1.83 2.40; N 0.33 -2.16 2.52; Ti -3.00 0.04 1.52; Ti -0.71 1.02 -3.17; Al -0.80 -0.80 3.24; Ti 2.29 -1.49 2.32"}, "host_atoms_displaced_over_1_Å_at_the_start": {"Ti": 2}, "rise_in_the_cell's_pressure_on_insertion_GPa": -0.43, "estimated_change_at_a_relaxed_volume_eV": {"solution_energy": 0.0, "barrier": -0.01}, "at_the_top": {"neighbours": {"Al": {"count": 4, "shortest_Å": 2.7, "mean_Å": 2.94}, "N": {"count": 5, "shortest_Å": 1.96, "mean_Å": 2.08}, "Ti": {"count": 6, "shortest_Å": 3.18, "mean_Å": 3.37}}, "charge_e": 2.31, "volume_Å³": 12.2, "moment_μB": 0.0, "atoms_near": "N 1.22 0.48 -1.45; N -1.79 0.87 -0.16; N -0.36 -0.40 2.02; N 0.15 -2.12 -0.11; N 0.54 2.09 0.56; Al -0.89 -2.09 1.44; Al -0.90 2.52 -0.69; Al -1.63 0.86 2.34; Ti 2.05 2.28 -0.85; Ti -3.04 -0.87 -0.58; Ti 2.28 -2.38 -0.01; Ti 0.21 1.13 -3.11; Al 1.13 -0.71 3.06; N 2.19 -1.80 2.00; Ti 2.70 -0.63 -2.18; N -2.70 -2.16 1.01"}, "moving_most_across_the_top": "the guest", "at_the_end": {"neighbours": {"Al": {"count": 4, "shortest_Å": 2.62, "mean_Å": 3.0}, "N": {"count": 4, "shortest_Å": 1.91, "mean_Å": 1.97}, "Ti": {"count": 6, "shortest_Å": 3.0, "mean_Å": 3.43}}, "charge_e": 2.25, "volume_Å³": 13.1, "moment_μB": 0.0, "cell's_moment_μB": 0.8}, "jump_Å": 2.91, "neighbours_left_behind": 9, "other_atoms_that_moved_over_1_Å": ["N 2.4", "Al 2.3", "N 1.9"], "band": [[0.0, 0.0], [0.0, 0.42], [0.2, 0.54], [0.5, 1.67], [1.2, 2.53], [1.5, 2.92], [1.6, 2.62], [1.7, 2.65], [2.1, 3.03], [2.5, 3.28], [2.9, 2.94]], "other_bands'_tops_eV": ["3.69", "3.80", "4.40 (unfinished)", "4.58 (unfinished)"], "proposed_paths_that_gave_no_band": 1, "moved_with_spin": false, "rise_in_the_cell's_pressure_from_start_to_top_GPa": 1.1}}], "run_times": ["a search for paths on the learned potential PET-MAD-S 1.6 (121 atoms): 3,661 s on 16 vCPUs (Intel Xeon).", "r²SCAN relaxations and elastic bands in our DFT code, for a guest in a void, 23 runs (121 atoms): 32 to 149 s each on one H100.", "searches for saddles and their ends with a learned potential, and not DFT, 11 runs (121 atoms): 62 to 179 s each on one shared H100.", "a search for paths on the learned potential PET-MAD-S 1.6, 2 runs (121 atoms): 2,524 to 3,716 s each on 4 vCPUs (AMD EPYC, AMD EPYC 9755).", "searches for lower electronic states, and single points in r²SCAN, PBEsol and RPBE, in our DFT code, 8 runs (120 to 121 atoms): 42 to 226 s each on one H100.", "r²SCAN relaxation of an element's crystal in our DFT code (1 atoms): 11 s on 8 vCPUs (AMD EPYC).", "PBEsol relaxation of an element's crystal in our DFT code (1 atoms): 8 s on 8 vCPUs (AMD EPYC).", "RPBE relaxation of an element's crystal in our DFT code (1 atoms): 9 s on 8 vCPUs (AMD EPYC).", "searches for lower electronic states, and single points in r²SCAN, PBEsol and RPBE, in our DFT code, 2 runs (120 atoms): 34 to 71 s each on one H200."]}